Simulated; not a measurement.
{"formula": "Ca5Zn2Ga", "space_group": "I4/mcm", "property": "relaxed structure and formation energy", "method": {"name": "r²SCAN", "program": "dft", "known_error": "On alloys and other crystals with few anions or none in our tests, it missed measured formation enthalpies by 0.05 eV per atom and volumes by 1.5% on average. Its competing phases and elements may have used any of our builds. Put on one zero, their energies agreed within 0.13 meV per atom in nine of ten, but about one magnetic run in fifty ended in another state."}, "notes": ["A learned potential took the relaxation's first steps, and DFT finished it. No distortion of lower symmetry was looked for, except any that an order of spins or orbitals brings, so the crystal may be unstable against one.", "The hull is built from a list of measured and predicted phases of these elements, in the same method. Most of those were relaxed by a learned potential and then loosely by DFT, which in a few left the potential's cell as it was.", "The states at the Fermi level are averaged over about 0.1 eV.", "A label such as Ca1 counts that element's sites, in the structure's order.", "The formation energy is relative to fcc Ca, hcp Zn and α-Ga.", "Our list of phases has no other structure of this formula, so none was compared."], "caution": "Some of these results are doubtful; see the notes after them.", "values": {"formation_energy_eV_per_atom": -0.286, "energy_above_hull_meV_per_atom": 1, "cohesive_energy_eV_per_atom": 2.31, "band_gap_eV": 0.0, "states_at_fermi_level_per_eV_per_atom": 0.59, "unenhanced_sommerfeld_coefficient_mJ_per_K2_per_mol_of_atoms": 1.39, "density_g_per_cm3": 2.86, "volume_Å3_per_atom": 29.09, "magnetic_order": "ferromagnetic", "kind_of_order_is_decided_in_this_method": false, "net_moment_μB_per_formula_unit": 0.3, "dimensions_of_bonding": 3, "is_polar": false, "nearest_neighbours_Å": {"Zn–Zn": 2.41, "Ca–Zn": 3.11, "Ca–Ga": 3.24}, "neighbours": {"Ca1": "4 Zn at 3.11 Å and 8 Ca at 3.67 Å", "Ca2": "2 Ga at 3.24 Å, 3 Zn at 3.28 Å and 10 Ca at 3.54 to 4.21 Å", "Zn": "1 Zn at 2.41 Å and 8 Ca (2 at 3.11 and 6 at 3.28 Å)", "Ga": "8 Ca at 3.24 Å"}, "lowest_mixture_of_other_formulas": [{"formula": "Ca28Ga11", "space_group": "Imm2", "share_of_atoms": 0.443, "formation_energy_eV_per_atom": -0.362, "structure_is_from": "the Materials Project"}, {"formula": "CaZn", "space_group": "Pnma", "share_of_atoms": 0.33, "formation_energy_eV_per_atom": -0.252, "structure_is_by_analogy": true}, {"formula": "Ca5Zn3", "space_group": "I4/mcm", "share_of_atoms": 0.227, "formation_energy_eV_per_atom": -0.191, "structure_is_from": "the Materials Project"}], "energy_above_that_mixture_meV_per_atom": 1}, "structure": {"cell": {"a": 7.687, "c": 15.755}, "sites": [["Ca", "4c", 0, 0, 0], ["Ca", "16l", 0.179, 0.679, 0.1489], ["Zn", "8h", 0.3894, 0.8894, 0], ["Ga", "4a", 0, 0, 0.25]], "relaxed_in": "r²SCAN", "before_relaxation": {"source": "a calculated one from the Alexandria database", "space_group": "I4/mcm", "cell": {"a": 7.712, "c": 15.823}, "sites": [["Ca", "4c", 0, 0, 0], ["Ca", "16l", 0.1773, 0.6773, 0.1496], ["Zn", "8h", 0.3863, 0.8863, 0], ["Ga", "4a", 0, 0, 0.25]]}}, "notes_on_the_results": {"notes": ["The relaxed crystal is itself among the listed phases, one from Alexandria.", "The magnetic order is undecided, since no order with opposed spins was tried. DFT often gives a metal weak moments that the real one lacks, so this one's may not be real."]}, "run_times": {"relaxation_and_ground_state": ["The learned potential PET-MAD, first guess at the structure, which DFT may not use (16 atoms): 11 s on 4 vCPUs (AMD EPYC).", "r²SCAN single point, 5 runs (16 atoms): from 14 s (75 k-points, light settings) to 38 s (75 k-points, spin-polarised, light settings) on 4 vCPUs (AMD EPYC), summing to 2.4 min.", "r²SCAN single point (16 atoms, 200 k-points, spin-polarised): 30 s on 16 vCPUs (AMD EPYC).", "r²SCAN relaxation (16 atoms, 5×5×5 k-mesh, spin-polarised, 6 steps): 55 s on 16 vCPUs (AMD EPYC).", "r²SCAN single point with band energies (16 atoms, 200 k-points, bands at 61 k-points, spin-polarised): 65 s on 16 vCPUs (AMD EPYC).", "Together these used 50 vCPU-minutes."]}}